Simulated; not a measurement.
{"material": "Pm-3m ScAl₃(100) on C2 Ni₅Ge₃(100)", "family": "joints between two conductors", "design": {"substrate": "Ni5Ge3", "film": "ScAl3", "fit": 1}, "method": "One abrupt interface between two stoichiometric slabs in vacuum, at 0 K, with the film strained to the substrate. Indices are on the axes of each space group's standard setting. Each crystal was relaxed beforehand in r²SCAN+rVV10 in VASP. The learned potential PET-MAD ranked its faces and endings, and with D3 chose the arrangement, and but for magnetic metals and some other magnets set the film's thinning and inner displacements and each slab's far face, which DFT holds as they are. r²SCAN+rVV10 in our DFT code (PAW, 480 eV, dipole correction) relaxed up to 6 Å on each side of the interface, and the same atoms of each slab alone, for up to three pairs of endings. The values are those of the pair with the highest work of separation less the cost of its two cuts, which is the potential's less what the bare slabs gain in DFT.", "check_against_measurements": {"summary": "The works were compared with published values for 30 pairs. The 6 pairs of solid elements, whose values rest on estimated surface energies, were 0.27 J/m² off (root mean square), but the 24 of a metal on a carbide, nitride or boride, mostly measured as liquid drops and then raised by 28% (the median by which the solid metals' calculated surface energies exceed their liquids' measured surface tensions), were 1.3 J/m² too high on average, and their differences hardly beat predicting none (1.15 against 1.26 J/m²). The work functions of 41 faces, nearly all of elements, were 0.31 eV off, and 0.11 eV too low on average. Works between other compounds, and the distance, are unchecked. About a fifth of the library was added after this comparison: most of its magnets, ordered alloys and semimetals, every crystal of over 24 atoms, and those with Pr, Nd or a noble gas.", "properties": {"work of separation": {"bar": "missed, with an error in a change of 1.18 J/m², against a bar of 0.45 and 1.44 for predicting no change", "least_change_taken_as_resolved": "1.45 J/m²"}, "contact potential": {"bar": "missed, with an error in a change of 0.41 eV, against a bar of 0.30 and 0.82 for predicting no change", "least_change_taken_as_resolved": "0.45 eV"}}}, "warnings": ["Nothing tests how far the two crystals would react in time, or whether this interface could be grown. Other faces, endings or oxygen contents can give very different values."], "caution": "Some of these results are doubtful; see the notes after them.", "substrate": {"formula": "Ni5Ge3", "space_group": "C2", "lattice_lengths_A": [10.693, 6.659, 6.286], "face": "(100)", "cells_in_the_ending": 1, "outer_planes_before_relaxing": "Ni₂, Ni₂Ge₂ at 0.8 Å, Ni₂ at 1.6 Å, Ni₂Ge₂ at 2.4 Å", "on_the_relaxed_bare_face": "each element's outermost atom lies at a depth of 0.0 Å for Ni and 0.3 Å for Ge", "bare_work_function_eV": 4.83}, "film": {"formula": "ScAl3", "space_group": "Pm-3m", "lattice_lengths_A": [4.079, 4.079, 4.079], "face": "(100)", "cells_in_the_ending": 1, "outer_planes_before_relaxing": "Al₂, ScAl at 2.0 Å", "on_the_relaxed_bare_face": "each element's outermost atom lies at a depth of 0.0 Å for Al and 2.1 Å for Sc", "note": "The lattice lengths are the unstrained crystal's, and the bare levels the strained film's.", "bare_work_function_eV": 4.45}, "fit": "5 cells of ScAl₃(100) on 2 of Ni₅Ge₃(100), with [012] along [01-1], in 83.7 Å² and 156 atoms; the film is strained by +3.2% and −2.5% in the plane and +0.0% along its normal", "values": {"work_of_separation_J_per_m2": 3.71, "shortest_distance_across_A": 2.26, "contact_potential_eV": -0.38}, "standard_errors": {}, "definitions": {"work_of_separation_J_per_m2": "The energy to part the interface into two relaxed slabs, with the film still strained.", "shortest_distance_across_A": "The shortest distance between an atom of the substrate and one of the film.", "contact_potential_eV": "The film's work function less the substrate's, on the bare faces that join."}, "search": ["the learned potential PET-MAD, with D3's dispersion, relaxed 96 placings of 6 pairs of endings, and has a work of separation of 3.94 J/m² for this one", "Ni₅Ge₃ ends, before relaxing and in one cell of its face, in Ni₂, Ni₂Ge₂ at 0.8 Å, Ni₂ at 1.6 Å, Ni₂Ge₂ at 2.4 Å", "ScAl₃ ends, before relaxing and in one cell of its face, in Al₂, ScAl at 2.0 Å"], "other_endings": ["in the same DFT with ScAl₃ ending in ScAl, Al₂ at 2.0 Å, which ranks 0.51 J/m² behind: contact potential −1.04 eV and work of separation 3.17 J/m², with a bare work function of 3.79 eV for ScAl₃ and Sc–Ni nearest across (its joined cell's furthest atom, of Al, moved 0.81 Å)", "in the same DFT with Ni₅Ge₃ ending in Ge, Ni₂ at 0.7 Å, Ni₂Ge₂ at 1.5 Å, Ni₂ at 2.3 Å (the cut goes through a plane of Ge₂, and leaves it partly filled, with Ge), which ranks 0.63 J/m² behind: contact potential −0.41 eV and work of separation 3.02 J/m², with a bare work function of 4.87 eV for Ni₅Ge₃ and Al–Ni nearest across (its joined cell's furthest atom, of Ni, moved 1.48 Å; less sure, for a rearranged joined cell)"], "bonding": "shortest distance across 2.26 Å (Al–Ni, the film's atom first); contacts within 1.17 times their covalent radii and 0.7 Å of both atoms' shortest: Al–Ni 39.4 per nm² at 2.26–2.75 Å, Al–Ge 4.8 per nm² at 2.57–2.62 Å", "structure": {"cell_A": [[6.286, 6.658, 0.0], [-6.286, 6.658, 0.0], [0.0, 0.0, 38.4]], "symbols": "Ge Ge Ni Ni Ge Ge Ni Ni Ni Ni Ni Ni Ge Ge Ni Ni Ge Ge Ni Ni Ge Ge Ni Ni Ni Ni Ni Ni Ge Ge Ni Ni Ge Ge Ni Ni Ge Ge Ni Ni Ni Ni Ni Ni Ge Ge Ni Ni Ge Ge Ni Ni Ge Ge Ni Ni Ni Ni Ni Ni Ge Ge Ni Ni Ge Ge Ni Ni Ge Ge Ni Ni Ni Ni Ni Ni Ge Ge Ni Ni Ge Ge Ni Ni Ge Ge Ni Ni Ni Ni Ni Ni Ge Ge Ni Ni Sc Al Al Al Sc Al Al Al Sc Al Al Al Sc Al Al Al Sc Al Al Al Sc Al Al Al Sc Al Al Al Sc Al Al Al Sc Al Al Al Sc Al Al Al Sc Al Al Al Sc Al Al Al Sc Al Al Al Sc Al Al Al Sc Al Al Al", "substrate_atoms": 96, "positions_from_the_learned_potential_A": [[-2.0, 8.86, 6.96], [-5.14, 7.62, 6.96], [2.17, 3.14, 7.56], [5.32, 6.69, 7.56], [3.4, 5.17, 7.9], [0.26, 4.66, 7.93], [-3.23, 7.43, 8.34], [-0.09, 2.39, 8.33], [-2.31, 9.77, 9.27], [0.83, 6.72, 9.28], [5.05, 5.37, 9.72], [1.95, 4.48, 9.72], [-1.3, 7.74, 9.93], [1.84, 2.1, 9.93], [-0.24, 9.86, 10.69], [2.88, 6.66, 10.71], [0.79, 5.6, 11.4], [3.93, 4.22, 11.4], [4.98, 6.64, 12.04], [1.83, 3.22, 12.05], [-0.26, 8.69, 12.75], [-3.4, 7.81, 12.77], [-0.39, 11.01, 12.95], [2.79, 5.49, 12.96], [0.6, 6.58, 13.65], [-2.56, 9.91, 13.68], [1.53, 2.16, 14.37], [-1.57, 7.68, 14.37], [1.48, 4.49, 14.59], [4.59, 5.35, 14.6], [2.54, 6.56, 15.15], [-0.63, 9.97, 15.27], [-2.73, 9.05, 15.93], [0.43, 0.67, 15.9], [1.54, 3.43, 16.68], [4.57, 6.44, 16.67], [2.46, 5.25, 17.89], [-0.64, 11.18, 17.41], [-3.88, 7.69, 17.38], [-0.85, 8.9, 17.49], [-3.03, 9.76, 19.4], [0.2, 6.64, 18.38], [4.5, 5.36, 19.35], [0.77, 4.61, 19.89], [-2.05, 7.49, 18.87], [1.1, 2.31, 18.72], [-0.54, 8.75, 20.11], [2.23, 6.95, 19.77], [-2.0, 2.2, 6.96], [1.15, 7.62, 6.96], [2.17, 9.8, 7.56], [-0.97, 6.69, 7.56], [-2.88, 5.17, 7.9], [0.26, 11.31, 7.93], [3.06, 7.43, 8.34], [-0.09, 9.05, 8.33], [-2.31, 3.11, 9.27], [-5.46, 6.72, 9.28], [-1.23, 5.37, 9.72], [1.95, 11.14, 9.72], [4.99, 7.74, 9.93], [1.84, 8.76, 9.93], [-0.24, 3.2, 10.69], [-3.4, 6.66, 10.71], [0.79, 12.26, 11.4], [-2.35, 4.22, 11.4], [-1.3, 6.64, 12.04], [1.83, 9.88, 12.05], [-0.26, 2.03, 12.75], [2.88, 7.81, 12.77], [-0.39, 4.35, 12.95], [-3.5, 5.49, 12.96], [-5.69, 6.58, 13.65], [-2.56, 3.25, 13.68], [1.53, 8.82, 14.37], [4.71, 7.68, 14.37], [1.45, 11.14, 14.57], [-1.69, 5.38, 14.59], [-3.74, 6.49, 15.26], [-0.59, 3.4, 15.21], [3.52, 9.05, 15.88], [0.37, 7.48, 15.97], [1.42, 10.07, 16.66], [-1.69, 6.44, 16.7], [-3.88, 5.38, 17.72], [-0.56, 4.47, 17.5], [2.4, 7.55, 17.29], [-0.74, 2.13, 17.2], [-2.88, 3.27, 18.11], [-6.03, 6.62, 18.31], [-1.88, 5.24, 19.3], [0.75, 11.08, 19.47], [4.29, 7.62, 18.78], [1.28, 8.89, 18.72], [-0.95, 2.82, 19.57], [-4.16, 7.22, 20.0], [-4.3, 7.33, 31.42], [0.73, 11.32, 31.44], [-6.19, 6.67, 29.41], [-3.67, 5.33, 29.41], [-4.3, 7.33, 27.34], [0.73, 11.32, 27.35], [-6.19, 6.67, 25.29], [-3.68, 5.35, 25.31], [-4.36, 7.3, 23.22], [0.72, 11.31, 23.27], [0.02, 13.14, 20.88], [-3.68, 5.14, 21.06], [4.5, 6.0, 31.42], [-3.04, 9.99, 31.44], [2.61, 5.33, 29.41], [-1.15, 10.66, 29.41], [4.5, 6.0, 27.34], [-3.04, 9.99, 27.35], [2.63, 5.34, 25.31], [-1.16, 10.65, 25.3], [4.53, 5.99, 23.25], [-3.03, 9.99, 23.32], [2.75, 5.07, 21.11], [-1.11, 10.66, 21.21], [-3.04, 3.33, 31.42], [1.99, 7.33, 31.44], [1.36, 9.33, 29.41], [3.87, 8.0, 29.41], [-3.04, 3.33, 27.34], [1.99, 7.33, 27.35], [1.34, 9.32, 25.32], [3.86, 7.98, 25.3], [-3.07, 3.36, 23.37], [2.02, 7.31, 23.19], [1.46, 9.34, 21.27], [3.93, 8.15, 21.24], [-0.52, 8.66, 31.42], [-1.78, 6.0, 31.44], [-2.41, 8.0, 29.41], [0.1, 6.66, 29.41], [-0.53, 8.66, 27.34], [-1.79, 6.0, 27.35], [-2.43, 7.99, 25.3], [0.1, 6.66, 25.3], [-0.51, 8.62, 23.28], [-1.8, 6.01, 23.28], [-2.47, 8.14, 21.35], [0.07, 6.61, 21.01], [0.73, 4.66, 31.42], [-0.53, 2.0, 31.44], [-1.16, 4.0, 29.41], [1.36, 2.67, 29.41], [0.73, 4.66, 27.34], [-0.53, 2.0, 27.35], [-1.14, 4.01, 25.32], [1.37, 2.66, 25.3], [0.76, 4.7, 23.3], [-0.55, 2.02, 23.28], [-1.22, 4.14, 21.37], [1.25, 2.64, 21.23]], "relaxed_positions_A": [[-2.0, 8.86, 6.96], [-5.14, 7.62, 6.96], [2.17, 3.14, 7.56], [5.32, 6.69, 7.56], [3.4, 5.17, 7.9], [0.26, 4.66, 7.93], [-3.23, 7.43, 8.34], [-0.09, 2.39, 8.33], [-2.31, 9.77, 9.27], [0.83, 6.72, 9.28], [5.05, 5.37, 9.72], [1.95, 4.48, 9.72], [-1.3, 7.74, 9.93], [1.84, 2.1, 9.93], [-0.24, 9.86, 10.69], [2.88, 6.66, 10.71], [0.79, 5.6, 11.4], [3.93, 4.22, 11.4], [4.98, 6.64, 12.04], [1.83, 3.22, 12.05], [-0.26, 8.69, 12.75], [-3.4, 7.81, 12.77], [-0.39, 11.01, 12.95], [2.79, 5.49, 12.96], [0.6, 6.58, 13.65], [-2.56, 9.91, 13.68], [1.53, 2.16, 14.37], [-1.57, 7.68, 14.37], [1.46, 4.48, 14.54], [4.58, 5.35, 14.58], [2.53, 6.51, 15.18], [-0.64, 9.98, 15.3], [-2.72, 9.02, 15.93], [0.44, 0.73, 15.92], [1.52, 3.4, 16.62], [4.58, 6.46, 16.66], [2.44, 5.28, 17.77], [-0.59, 11.21, 17.4], [-3.87, 7.68, 17.42], [-0.88, 8.91, 17.55], [-3.05, 9.78, 19.56], [0.18, 6.67, 18.36], [4.45, 5.29, 19.29], [0.78, 4.64, 19.9], [-2.04, 7.47, 18.93], [1.15, 2.39, 18.71], [-0.59, 8.84, 20.13], [2.26, 6.88, 19.65], [-2.0, 2.2, 6.96], [1.15, 7.62, 6.96], [2.17, 9.8, 7.56], [-0.97, 6.69, 7.56], [-2.88, 5.17, 7.9], [0.26, 11.31, 7.93], [3.06, 7.43, 8.34], [-0.09, 9.05, 8.33], [-2.31, 3.11, 9.27], [-5.46, 6.72, 9.28], [-1.23, 5.37, 9.72], [1.95, 11.14, 9.72], [4.99, 7.74, 9.93], [1.84, 8.76, 9.93], [-0.24, 3.2, 10.69], [-3.4, 6.66, 10.71], [0.79, 12.26, 11.4], [-2.35, 4.22, 11.4], [-1.3, 6.64, 12.04], [1.83, 9.88, 12.05], [-0.26, 2.03, 12.75], [2.88, 7.81, 12.77], [-0.39, 4.35, 12.95], [-3.5, 5.49, 12.96], [-5.69, 6.58, 13.65], [-2.56, 3.25, 13.68], [1.53, 8.82, 14.37], [4.71, 7.68, 14.37], [1.43, 11.13, 14.55], [-1.7, 5.37, 14.59], [-3.76, 6.45, 15.29], [-0.61, 3.4, 15.22], [3.55, 9.09, 15.89], [0.35, 7.52, 15.98], [1.43, 10.07, 16.66], [-1.71, 6.46, 16.71], [-3.88, 5.36, 17.74], [-0.51, 4.49, 17.51], [2.39, 7.62, 17.25], [-0.75, 2.16, 17.24], [-2.91, 3.21, 18.16], [-6.05, 6.68, 18.34], [-1.89, 5.2, 19.25], [0.74, 11.14, 19.51], [4.28, 7.6, 18.79], [1.26, 8.89, 18.77], [-0.89, 2.71, 19.65], [-4.17, 7.27, 20.02], [-4.32, 7.36, 31.51], [0.71, 11.36, 31.53], [-6.2, 6.7, 29.5], [-3.69, 5.37, 29.5], [-4.32, 7.36, 27.43], [0.71, 11.36, 27.44], [-6.2, 6.7, 25.37], [-3.69, 5.38, 25.38], [-4.36, 7.35, 23.3], [0.71, 11.35, 23.32], [-0.04, 13.27, 20.9], [-3.69, 5.2, 21.1], [4.48, 6.03, 31.51], [-3.06, 10.03, 31.53], [2.6, 5.37, 29.5], [-1.17, 10.7, 29.5], [4.48, 6.03, 27.43], [-3.06, 10.03, 27.44], [2.6, 5.36, 25.39], [-1.17, 10.69, 25.38], [4.51, 6.03, 23.36], [-3.05, 10.04, 23.35], [2.72, 5.19, 21.2], [-1.13, 10.75, 21.28], [-3.06, 3.37, 31.51], [1.97, 7.37, 31.53], [1.34, 9.37, 29.5], [3.86, 8.03, 29.5], [-3.06, 3.37, 27.43], [1.97, 7.36, 27.44], [1.33, 9.35, 25.39], [3.86, 8.03, 25.38], [-3.08, 3.39, 23.43], [1.99, 7.36, 23.25], [1.4, 9.42, 21.34], [3.83, 8.15, 21.27], [-0.54, 8.7, 31.51], [-1.8, 6.03, 31.53], [-2.43, 8.03, 29.5], [0.08, 6.7, 29.5], [-0.55, 8.69, 27.43], [-1.8, 6.03, 27.44], [-2.44, 8.03, 25.38], [0.08, 6.69, 25.38], [-0.54, 8.66, 23.34], [-1.82, 6.03, 23.29], [-2.48, 8.16, 21.41], [0.13, 6.68, 21.02], [0.71, 4.7, 31.51], [-0.55, 2.04, 31.53], [-1.18, 4.04, 29.5], [1.34, 2.71, 29.5], [0.71, 4.7, 27.43], [-0.55, 2.04, 27.44], [-1.16, 4.04, 25.39], [1.34, 2.7, 25.37], [0.73, 4.73, 23.35], [-0.58, 2.05, 23.27], [-1.22, 4.15, 21.36], [1.25, 2.68, 21.26]], "largest_force_eV_per_A": 0.014}, "notes_on_the_results": {"warnings": ["The joined cell has rearranged, moving an atom of Ni in Ni₅Ge₃ by 1.3 Å, and another search could end elsewhere."]}, "run_times": ["structure search with the learned potential PET-MAD and D3 (156 atoms): 448 s on 16 vCPUs (Intel Xeon).", "r²SCAN+rVV10 relaxation of a slab in our DFT code, 7 runs (60 to 156 atoms): 24 to 547 s each on 16 vCPUs (AMD EPYC, Intel Xeon).", "r²SCAN+rVV10 single point of a slab in our DFT code, 7 runs (60 to 156 atoms): 27 to 608 s each on 16 vCPUs (AMD EPYC, Intel Xeon)."]}